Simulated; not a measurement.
{"formula": "C30H34P2S2", "space_group": "P1", "property": "refractive index and optical absorption", "method": {"name": "r²SCAN+rVV10 by independent particles, moved to HSE06's gap, without excitons, local fields, phonons or spin–orbit coupling", "program": "dft", "known_error": "In our tests on three crystals of molecules or rare-gas atoms the refractive index was 6 to 9% too high, partly because their relaxed cells are denser than the measured ones."}, "notes": ["Local fields, which are strong in a molecule or a molecular ion, would lower the index most along its bonds, and can halve the birefringence.", "The onsets rest on HSE06's gap, which is too narrow in such crystals, and leave out excitons, which lower a real edge and so take back much of that error, or reverse it. In our two tests, that gap lay 0.3 and 0.4 eV above the measured edge of absorption.", "Coordinates of k are in the reciprocal axes of the conventional cell.", "The remaining notes are on the crystal's structure and ground state.", "In a crystal of molecules, the gap in r²SCAN+rVV10 was typically 35 to 45% narrower than by G₀W₀ in our tests."], "values": {"refractive_index_at_long_wavelengths": 1.84, "electronic_permittivity": 3.38, "refractive_index_at_589_nm": 1.95, "refractive_index_at_589_nm_by_polarisation": {"at 30° from a": 1.77, "at 32° from b": 1.9, "at 28° from c": 2.15}, "birefringence_at_long_wavelengths": 0.211, "birefringence_at_589_nm": 0.376, "abbe_number": 5.0, "onset_of_direct_absorption_at_1_per_μm_eV": 2.77, "onset_above_band_gap_eV": 0.04, "onset_of_direct_absorption_at_10_per_μm_eV": 2.77, "direct_absorption_at_589_nm_per_μm": 0, "efficiency_of_an_ideal_solar_cell_0.5_μm_thick_by_direct_absorption_percent": 5.1}, "structure": {"cell": {"a": 7.33, "b": 8.339, "c": 11.232, "alpha": 79.09, "beta": 83.89, "gamma": 80.97}, "sites": [["C", "1a", 0, 0, 0], ["C", "1a", 0.0012, 0.1651, 0.9697], ["C", "1a", 0.0526, 0.8473, 0.827], ["C", "1a", 0.0882, 0.4206, 0.0334], ["C", "1a", 0.0968, 0.2382, 0.0513], ["C", "1a", 0.1818, 0.1266, 0.1411], ["C", "1a", 0.2825, 0.1664, 0.2324], ["C", "1a", 0.3769, 0.2573, 0.4265], ["C", "1a", 0.3962, 0.4593, 0.5572], ["C", "1a", 0.3997, 0.2941, 0.5459], ["C", "1a", 0.4151, 0.2683, 0.2111], ["C", "1a", 0.4228, 0.5007, 0.6674], ["C", "1a", 0.4251, 0.1717, 0.6497], ["C", "1a", 0.4509, 0.3782, 0.7689], ["C", "1a", 0.4502, 0.214, 0.7601], ["C", "1a", 0.466, 0.3211, 0.3195], ["C", "1a", 0.5107, 0.3191, 0.0893], ["C", "1a", 0.6069, 0.4351, 0.3066], ["C", "1a", 0.6952, 0.7658, 0.8653], ["C", "1a", 0.7565, 0.8543, 0.9429], ["C", "1a", 0.812, 0.7184, 0.7683], ["C", "1a", 0.8379, 0.0074, 0.3055], ["C", "1a", 0.8614, 0.0513, 0.4289], ["C", "1a", 0.8988, 0.7097, 0.2694], ["C", "1a", 0.9206, 0.2713, 0.8604], ["C", "1a", 0.9353, 0.8972, 0.9242], ["C", "1a", 0.961, 0.23, 0.5583], ["C", "1a", 0.9911, 0.7589, 0.7496], ["C", "1a", 0.9832, 0.8653, 0.2707], ["C", "1a", 0.9905, 0.1786, 0.4332], ["H", "1a", 0.0299, 0.3241, 0.7981], ["H", "1a", 0.0343, 0.3325, 0.5626], ["H", "1a", 0.0826, 0.7245, 0.6734], ["H", "1a", 0.0876, 0.8337, 0.3377], ["H", "1a", 0.1457, 0.4604, 0.1064], ["H", "1a", 0.1643, 0.4683, 0.948], ["H", "1a", 0.1914, 0.8808, 0.8117], ["H", "1a", 0.3698, 0.5556, 0.479], ["H", "1a", 0.4203, 0.6293, 0.6736], ["H", "1a", 0.4284, 0.0436, 0.6422], ["H", "1a", 0.4708, 0.2527, 0.0237], ["H", "1a", 0.4734, 0.4115, 0.8542], ["H", "1a", 0.4719, 0.1174, 0.839], ["H", "1a", 0.4792, 0.452, 0.0565], ["H", "1a", 0.5444, 0.5621, 0.2743], ["H", "1a", 0.5546, 0.7364, 0.8811], ["H", "1a", 0.6609, 0.2905, 0.0936], ["H", "1a", 0.6635, 0.4319, 0.3929], ["H", "1a", 0.6627, 0.892, 0.0172], ["H", "1a", 0.7201, 0.4056, 0.2392], ["H", "1a", 0.7009, 0.9693, 0.3099], ["H", "1a", 0.7255, 0.1027, 0.466], ["H", "1a", 0.7636, 0.6507, 0.7071], ["H", "1a", 0.7972, 0.731, 0.2016], ["H", "1a", 0.8131, 0.2668, 0.5797], ["H", "1a", 0.8243, 0.3759, 0.8853], ["H", "1a", 0.8268, 0.6733, 0.3585], ["H", "1a", 0.8367, 0.1181, 0.2352], ["H", "1a", 0.8478, 0.2022, 0.8124], ["H", "1a", 0.9044, 0.9389, 0.4934], ["H", "1a", 0.9585, 0.287, 0.3625], ["H", "1a", 0.9452, 0.4817, 0.0257], ["H", "1a", 1.0052, 0.6081, 0.2513], ["H", "1a", 1.0078, 0.1265, 0.6287], ["P", "1a", 0.13, 0.9238, 0.132], ["P", "1a", 0.2383, 0.11, 0.3967], ["S", "1a", 0.3309, 0.8828, 0.4704], ["S", "1a", 0.3398, 0.7549, 0.1057]], "relaxed_in": "r²SCAN+rVV10", "starting_structure": "a measured one from the Crystallography Open Database"}, "ground_state": {"method": "r²SCAN+rVV10", "program": "dft", "energy_above_hull_meV_per_atom": 122, "magnetic_order": "none"}, "notes_on_the_results": {"notes": ["Every transition is moved up by 0.71 eV, which makes the least direct gap 2.77 eV, as in HSE06. The band gap in HSE06 is 2.73 eV, and without phonons nothing is absorbed between the two.", "The transition across r²SCAN+rVV10's least direct gap, at the zone-boundary point k = (0, 0, 0.5), is weak: its Kane energy 2|p|²/m is 0.51 eV, as a mean over polarisations. The first transition at that point whose mean Kane energy is 1 eV or more lies 2.74 eV higher. But absorption is strong just above that gap, so the transition across the least direct gap doesn't describe the edge.", "Some polarisation reaches 1 per μm at 2.77 eV, and at 3.43 eV all of them do, a spread of 0.66 eV. The first polarisation lies at 30° from c and the last at 18° from a, 70° apart. In between, the strongest absorption falls back to 0.00 per μm, at 3.08 eV.", "Up to 10 eV, the mean ε₂, smoothed by 0.1 eV, has 7 peaks, of which the lowest in energy and the most prominent are 2.8 at 2.9 eV, 1.0 at 3.4 eV, 1.8 at 5.4 eV and 6.0 at 6.0 eV.", "Sunlight (AM1.5G) offers 3.7 mA/cm² above the band gap of 2.73 eV, of which a film 500 nm thick on a mirror, with no reflection at its front, absorbs 2.3. With only the radiative loss of a perfect absorber with that gap, a film's efficiency would be 5.1%."]}, "run_times": {"this_property": ["HSE06 single point with band energies (68 atoms, 18 k-points, bands at 6 k-points): 96 s on 32 vCPUs (Intel Xeon).", "r²SCAN+rVV10 single point with independent-particle optics (68 atoms, 32 k-points, 250 bands, k·p interpolation between the k-points): 2.2 min on 16 vCPUs (Intel Xeon).", "r²SCAN+rVV10 single point with independent-particle optics (68 atoms, 32 k-points, 1 k-point for the optics, 88 empty bands): 40 s on 16 vCPUs (AMD EPYC).", "Together these used 98 vCPU-minutes."]}}